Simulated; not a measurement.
{"property": "binding energies and charge levels of a defect pair", "host": "wurtzite AlN", "formula": "AlN", "space_group": "P6_3mc", "defect": "S on a site of N next to an interstitial N", "symbol": "S_N–N_i", "method": "The defects' values and the gaps are calculated by DFT, and not measured. The main ones are the hybrid HSE06's, with PBE0's and r²SCAN's beside them where those were obtained. The program is the DFT code, a plane-wave PAW code, at 420 eV, with one mean-value k-point in each supercell. In every functional the cell is held at r²SCAN's lattice, and the host's sites and the distances between them are r²SCAN's. At each charge r²SCAN relaxed many starts in the small cell (sites, bonds made or broken, spins and random moves), and the best of those in the main cell. HSE06 then relaxed the best few at the charges that might be stable, with further starts where a carrier might settle on one atom. PBE0, whose gap is wider, relaxed HSE06's lowest states again. Charged cells have Kumagai and Oba's correction (Phys. Rev. B 89, 195205), by our own code, with the static permittivity. Band edges are the perfect crystal's in the same functional, a hybrid's from a coarse mesh plus r²SCAN's change to a fine one, and they aren't shifted to the measured gap. As a check of the size, r²SCAN's lowest structures were relaxed again in the large cell. There is no spin–orbit coupling, dispersion term or vibrational energy. Each run's spin is collinear and fixed. Open shells with no net spin were tried only on dangling bonds in a covalent crystal, or where some moments had turned over by themselves. Holes on separate anions were mostly tried only with parallel spins, so their net spin is undecided.", "known_error": "Against 60 measured levels of pairs, most of them in Si and none a deep one in an oxide, this method's HSE06 missed by 0.09 eV on average and by at most 0.42, so close levels or spins may be in the wrong order, and 14 of the 60 came out metastable or at or beyond a band's edge. Against 18 measured binding energies HSE06 missed by 0.21 eV on average and by at most 0.74, nearly always binding too strongly. Other functionals' values weren't checked against measurements. Levels in wide-gap oxides and nitrides are probably less sure, since they move with the share of exact exchange. The large cell moved about 95% of r²SCAN's levels and bindings by 0.09 eV or less, though it tends to move a layered host's further. Searching 61 defects again, with three times the random moves, found a lower state in HSE06 for 5 of them, by 0.2 to 0.5 eV, and at 7 of 183 stable charges.", "definitions": "The two parts are nearest neighbours of their kinds of site, and an interstitial lies beside its partner or on an atom beside it. A binding energy is the separate parts' energy less the pair's, so it's positive where they attract. At a fixed charge the parts share it in the cheapest way that their counted states allow, which may leave a hole (h⁺) or an electron (e⁻) to the crystal. At a given Fermi level each has its own stable charge, and electrons come and go at that level. A neutral defect is the lowest of its neutral state and its charged ones with their carriers given to the crystal, at the band's edge or self-trapped. Each charge has the lowest sites, shape and spin that were found for it, so a level may join states on unlike sites. Levels are thermodynamic. Stable charges, structures and unlabelled values are HSE06's. A level at or just beyond an edge is of a localised state, and may lie inside the real gap, above all where HSE06's is too narrow. Another functional's values are for the same charges, from its own valence band, and may lie outside its own gap. They're left out where no such state was obtained in it, or its lowest isn't counted. A state isn't counted if a carrier has over 30% of its weight spread on the far half of the atoms, so shallow, hydrogen-like levels are missing, and such a donor or acceptor shows as charged across the gap. Nor is one in which the host breaks down at an extreme charge, by joining its anions with more holes than the parts bring or by further atoms leaving their sites, though most that have a milder charge's shape do count, as do most pairs with v_O at +2. Such states weren't searched in full. A state's energy is its cell's less the perfect cell's, with its electrons exchanged at the valence band's top and no reservoir for its atoms. Its nearest atoms are in Å from its middle. An atom's moment is the spin in its share of the cell, which can be a neighbour's dangling bond's. A small v is a vacancy.", "notes_with_values_in_HSE06_unless_they_name_another_method": ["Some of these results are doubtful; see the notes after them."], "band_gap_eV": {"HSE06": 5.6, "PBE0": 6.32, "r2SCAN": 4.88}, "binding_energies": {"at_fixed_charge": [{"reaction": "S_N(+1) + N_i(+3) → S_N–N_i(+4)", "binding_eV": {"HSE06": -0.58, "PBE0": -0.59, "r2SCAN": -0.77, "r2SCAN_in_the_large_cell": -0.88}}, {"reaction": "S_N(+1) + N_i(+1) → S_N–N_i(+2)", "binding_eV": {"HSE06": -1.29, "PBE0": -1.31, "r2SCAN": -1.37, "r2SCAN_in_the_large_cell": -1.38}}, {"reaction": "S_N(+1) + N_i(0) → S_N–N_i(+1)", "binding_eV": {"HSE06": -0.44, "PBE0": -0.46, "r2SCAN": -0.3, "r2SCAN_in_the_large_cell": -0.27}}, {"reaction": "S_N(+1) + N_i(-1) → S_N–N_i(0)", "binding_eV": {"HSE06": 0.84, "PBE0": 0.83, "r2SCAN": 0.85, "r2SCAN_in_the_large_cell": 0.88}}, {"reaction": "S_N(+1) + N_i(-3) → S_N–N_i(-2)", "binding_eV": {"HSE06": 1.81, "PBE0": 1.81, "r2SCAN": 1.8, "r2SCAN_in_the_large_cell": 1.81}}], "by_fermi_level_in_HSE06": [{"fermi_level": "the valence band's top", "reaction": "S_N(+1) + N_i(+3) → S_N–N_i(+4)", "binding_eV": {"HSE06": -0.58}}, {"fermi_level": "mid-gap", "reaction": "S_N(+1) + N_i(-1) → S_N–N_i(0)", "binding_eV": {"HSE06": 0.84}}, {"fermi_level": "the conduction band's bottom", "reaction": "S_N(0) + N_i(-3) → S_N–N_i(-2) + e⁻", "binding_eV": {"HSE06": 1.5}}], "between_neutral_defects_in_HSE06": {"binding_eV": {"HSE06": 3.42}, "with_their_carriers_in_the_crystal": []}}, "stable_charges_in_HSE06": [4, 2, 1, 0, -2], "charge_transition_levels": [{"transition": "(+4/+2)", "above_valence_band_eV": {"HSE06": 0.66, "PBE0": 1.04, "r2SCAN": 0.02, "r2SCAN_in_the_large_cell": -0.02}, "below_conduction_band_in_HSE06_eV": 4.93}, {"transition": "(+2/+1)", "above_valence_band_eV": {"HSE06": 1.37, "PBE0": 1.75, "r2SCAN": 0.63, "r2SCAN_in_the_large_cell": 0.59}, "below_conduction_band_in_HSE06_eV": 4.22}, {"transition": "(+1/0)", "above_valence_band_eV": {"HSE06": 1.43, "PBE0": 1.8, "r2SCAN": 0.98, "r2SCAN_in_the_large_cell": 1.0}, "below_conduction_band_in_HSE06_eV": 4.17}, {"transition": "(0/-2)", "above_valence_band_eV": {"HSE06": 4.53, "PBE0": 4.91, "r2SCAN": 3.93, "r2SCAN_in_the_large_cell": 3.95}, "below_conduction_band_in_HSE06_eV": 1.07}], "levels_of_metastable_charges_between": [{"transition": "(+4/+3)", "above_valence_band_eV": {"HSE06": 1.61, "r2SCAN": 0.9}, "below_conduction_band_in_HSE06_eV": 3.98}, {"transition": "(0/-1)", "above_valence_band_eV": {"HSE06": 5.27, "r2SCAN": 4.6}, "below_conduction_band_in_HSE06_eV": 0.32}, {"transition": "(-1/-2)", "above_valence_band_eV": {"HSE06": 3.78, "r2SCAN": 3.26}, "below_conduction_band_in_HSE06_eV": 1.81}], "parts_alone": {"S_N": {"stable_charges_in_HSE06": [1, 0], "charge_transition_levels": [{"transition": "(+1/0)", "above_valence_band_eV": {"HSE06": 5.29, "PBE0": 5.67, "r2SCAN": 4.65, "r2SCAN_in_the_large_cell": 4.67}, "below_conduction_band_in_HSE06_eV": 0.3}], "levels_at_or_just_beyond_an_edge_in_HSE06": [{"transition": "(0/-1)", "above_valence_band_eV": {"HSE06": 5.71, "PBE0": 6.09, "r2SCAN": 5.27, "r2SCAN_in_the_large_cell": 5.22}, "below_conduction_band_in_HSE06_eV": -0.11, "below_conduction_band_in_PBE0_eV": 0.24}]}, "N_i": {"stable_charges_in_HSE06": [3, 2, 1, 0, -1, -3], "charge_transition_levels": [{"transition": "(+3/+2)", "above_valence_band_eV": {"HSE06": 0.1, "PBE0": 0.47, "r2SCAN": -0.53, "r2SCAN_in_the_large_cell": -0.49}, "below_conduction_band_in_HSE06_eV": 5.5}, {"transition": "(+2/+1)", "above_valence_band_eV": {"HSE06": 0.52, "PBE0": 0.89, "r2SCAN": -0.03, "r2SCAN_in_the_large_cell": -0.04}, "below_conduction_band_in_HSE06_eV": 5.08}, {"transition": "(+1/0)", "above_valence_band_eV": {"HSE06": 2.23, "PBE0": 2.6, "r2SCAN": 1.7, "r2SCAN_in_the_large_cell": 1.7}, "below_conduction_band_in_HSE06_eV": 3.37}, {"transition": "(0/-1)", "above_valence_band_eV": {"HSE06": 2.71, "PBE0": 3.09, "r2SCAN": 2.13, "r2SCAN_in_the_large_cell": 2.14}, "below_conduction_band_in_HSE06_eV": 2.89}, {"transition": "(-1/-3)", "above_valence_band_eV": {"HSE06": 5.01, "PBE0": 5.4, "r2SCAN": 4.4, "r2SCAN_in_the_large_cell": 4.42}, "below_conduction_band_in_HSE06_eV": 0.58}], "levels_of_metastable_charges_between": [{"transition": "(-2/-3)", "above_valence_band_eV": {"HSE06": 4.2, "r2SCAN": 3.72}, "below_conduction_band_in_HSE06_eV": 1.39}]}}, "states": [{"method": "HSE06", "charge": 4, "stable_for_fermi_levels_eV": [0.0, 0.66], "net_spin_μB": 0, "structure": "One S lies between the sites, with 3 N at 1.65 to 1.67 Å and 4 Al at 2.36 to 2.61 Å. Of the host's other atoms, these have drawn together: Al–Al from 3.07 to 2.54 Å, Al–Al from 3.07 to 2.57 Å, Al–Al from 3.07 to 2.56 Å, Al–Al from 3.07 to 2.54 Å and N–Al from 3.08 to 2.01 Å, and 2 more pairs. Of the host's other atoms, these have drawn apart: N–Al from 1.90 to 2.94 Å, Al–N from 1.90 to 2.95 Å and N–Al from 1.90 to 2.96 Å.", "energy_eV": {"HSE06": -900.477}, "of_which_Kumagai_Oba_correction_eV": 3.433, "nearest_atoms": ["S 0.00 0.00 0.00", "N -0.89 0.97 0.99", "N 0.39 -1.26 0.99", "N -0.93 -0.54 -1.28", "Al -1.26 -0.72 1.86", "Al -1.04 1.30 -1.93", "Al 0.60 -1.55 -1.93", "Al 2.08 1.20 -1.01", "N 2.13 1.23 0.91", "Al -1.04 -0.60 -4.24"], "next_state_found": {"method": "HSE06", "higher_by_eV": {"HSE06": 0.11}, "net_spin_μB": 0, "structure": "One S lies between the sites, with 3 N at 1.65 to 1.67 Å and 4 Al at 2.36 to 2.63 Å. Of the host's other atoms, these have drawn together: Al–Al from 3.07 to 2.53 Å, Al–Al from 3.07 to 2.57 Å, Al–N from 3.08 to 2.01 Å, Al–N from 3.08 to 2.07 Å and Al–Al from 3.07 to 2.57 Å, and 2 more pairs. Of the host's other atoms, these have drawn apart: Al–N from 1.90 to 2.93 Å, Al–N from 1.90 to 2.96 Å and Al–N from 1.90 to 2.94 Å."}}, {"method": "HSE06", "charge": 3, "stable_for_fermi_levels_eV": null, "net_spin_μB": 1, "structure": "One S lies between the sites, with 2 N at 1.65 Å and 6 Al at 2.30 to 2.67 Å. Of the host's other atoms, these have drawn together: Al–Al from 3.07 to 2.57 Å, Al–Al from 3.07 to 2.58 Å, N–Al from 3.08 to 2.12 Å and N–Al from 3.08 to 2.12 Å. Of the host's other atoms, these have drawn apart: N–Al from 1.90 to 2.99 Å and Al–N from 1.90 to 2.98 Å. Its largest moments, in μB, are 0.43 on S, 0.17 on N, 0.11 on N and 0.11 on N.", "energy_eV": {"HSE06": -898.862}, "of_which_Kumagai_Oba_correction_eV": 2.107}, {"method": "HSE06", "charge": 2, "stable_for_fermi_levels_eV": [0.66, 1.37], "net_spin_μB": 0, "structure": "One Al lies between the sites, with 3 N at 1.79 to 1.97 Å, 1 S at 2.11 Å and 2 Al at 2.45 to 2.47 Å. One S lies 0.97 Å from a 4-fold site of Al, with 2 N at 1.68 to 1.72 Å and 3 Al at 2.11 to 2.61 Å. Those two atoms are 2.11 Å apart.", "energy_eV": {"HSE06": -899.147}, "of_which_Kumagai_Oba_correction_eV": 1.037, "nearest_atoms": ["Al 0.25 0.70 -0.75", "S -0.25 -0.70 0.75", "N 0.30 -0.24 2.27", "N 0.29 -2.03 -0.20", "N 1.99 1.02 -0.50", "N -1.52 1.12 -0.60", "N 0.27 0.06 -2.61", "Al 2.04 0.96 -2.41", "Al -1.50 0.99 -2.46", "Al -1.38 -2.85 0.32", "Al 0.29 -2.04 2.92"], "next_state_found": {"method": "HSE06", "higher_by_eV": {"HSE06": 0.13}, "net_spin_μB": 0, "structure": "One Al lies between the sites, with 4 N at 1.79 to 2.01 Å, 2 Al at 2.49 to 2.52 Å and 1 S at 2.67 Å. One N lies between the sites, with 1 N at 1.46 Å, 1 S at 1.76 Å and 2 Al at 1.79 to 2.14 Å. One S lies on a 4-fold site of N, with 1 N at 1.76 Å and 4 Al at 2.21 to 2.67 Å. A 4-fold site of Al is empty, 1.01 Å from the Al, 1.06 Å from the N and 1.71 Å from the S."}}, {"method": "HSE06", "charge": 1, "stable_for_fermi_levels_eV": [1.37, 1.43], "net_spin_μB": 1, "structure": "One S lies 0.69 Å from a 4-fold site of N, with 1 N at 1.59 Å and 4 Al at 2.18 to 2.68 Å. Of the host's other atoms, these have drawn together: Al–N from 3.08 to 2.20 Å and N–Al from 3.08 to 2.21 Å. Of the host's other atoms, these have drawn apart: Al–N from 1.90 to 3.45 Å and Al–N from 1.89 to 2.78 Å. Its largest moments, in μB, are 0.51 on S and 0.21 on N.", "energy_eV": {"HSE06": -897.772}, "of_which_Kumagai_Oba_correction_eV": 0.341, "nearest_atoms": ["S 0.00 0.00 0.00", "N 0.00 0.96 1.26", "Al 0.00 -1.81 1.20", "Al 0.00 0.49 -2.16", "N 0.00 -1.41 -2.11"], "next_state_found": {"method": "HSE06", "higher_by_eV": {"HSE06": 0.15}, "net_spin_μB": 1, "structure": "One S lies between the sites, with 1 N at 1.62 Å and 3 Al at 2.12 to 2.60 Å. Of the host's other atoms, these have drawn together: Al–Al from 3.07 to 2.52 Å and Al–N from 3.08 to 2.02 Å. Of the host's other atoms, these have drawn apart: Al–N from 1.90 to 3.50 Å. Its largest moments, in μB, are 0.45 on S, 0.21 on N and 0.11 on N."}}, {"method": "HSE06", "charge": 0, "stable_for_fermi_levels_eV": [1.43, 4.53], "net_spin_μB": 0, "structure": "One S lies 0.69 Å from a 4-fold site of N, with 1 N at 1.66 Å and 4 Al at 2.13 to 2.65 Å. Of the host's other atoms, these have drawn together: Al–N from 3.08 to 2.30 Å and N–Al from 3.08 to 2.10 Å. Of the host's other atoms, these have drawn apart: Al–N from 1.90 to 3.44 Å and Al–N from 1.89 to 2.79 Å.", "energy_eV": {"HSE06": -896.338}, "of_which_Kumagai_Oba_correction_eV": 0, "nearest_atoms": ["S 0.00 0.00 0.00", "N 0.00 1.01 1.32", "Al 0.00 -1.77 1.19", "Al 0.00 0.50 -2.08", "N 0.00 -1.41 -2.12", "Al 1.72 1.55 1.28"]}, {"method": "HSE06", "charge": -1, "stable_for_fermi_levels_eV": null, "net_spin_μB": 1, "structure": "One S lies between the sites, with 3 N at 2.04 to 2.60 Å and 5 Al at 2.08 to 2.63 Å. One N lies between the sites, with 4 Al at 1.79 to 1.95 Å and 1 S at 2.04 Å. A 4-fold site of N is empty, 1.10 Å from the S and 1.03 Å from the N. Those two atoms are 2.04 Å apart. Of the host's other atoms, these have drawn together: Al–N from 3.08 to 2.14 Å. Its largest moments, in μB, are 0.39 on N and 0.31 on S.", "energy_eV": {"HSE06": -891.064}, "of_which_Kumagai_Oba_correction_eV": 0.092}, {"method": "HSE06", "charge": -2, "stable_for_fermi_levels_eV": [4.53, 5.6], "net_spin_μB": 0, "structure": "One N lies between the sites, with 6 Al at 1.81 to 2.06 Å and 3 N at 2.26 to 2.32 Å. One S lies on a 4-fold site of N, with 4 Al at 2.20 to 2.30 Å. Those two atoms are 4.09 Å apart.", "energy_eV": {"HSE06": -887.28}, "of_which_Kumagai_Oba_correction_eV": 0.533, "nearest_atoms": ["N -1.58 -0.91 0.93", "S 1.58 0.91 -0.93", "Al -0.27 -0.15 -0.06", "Al -2.91 -1.68 2.09", "Al -1.53 -2.56 -0.11", "Al -2.97 -0.03 -0.12", "Al -0.09 -1.71 2.11", "Al -1.52 0.77 2.11", "Al 1.63 2.99 -0.21", "Al 3.40 -0.09 -0.21", "Al 1.61 0.94 -3.16", "N -3.34 0.22 1.78", "N -1.49 -3.01 1.78", "N 0.30 0.18 1.75", "N -3.12 -1.80 -0.95"], "next_state_found": {"method": "HSE06", "higher_by_eV": {"HSE06": 0.04}, "net_spin_μB": 0, "structure": "One N lies between the sites, with 5 Al at 1.78 to 2.04 Å. One S lies on a 4-fold site of N, with 4 Al at 2.22 to 2.26 Å. Those two atoms are 3.41 Å apart. Of the host's other atoms, these have drawn together: Al–Al from 3.11 to 2.58 Å and Al–N from 3.08 to 1.90 Å. Of the host's other atoms, these have drawn apart: Al–N from 1.90 to 3.15 Å."}}, {"method": "HSE06", "charge": -3, "stable_for_fermi_levels_eV": null, "net_spin_μB": 1, "structure": "One S lies 0.60 Å from a 4-fold site of N, with 4 Al at 2.08 to 2.28 Å and 1 N at 2.39 Å. One N lies between the sites, with 6 Al at 1.97 to 2.09 Å, 2 N at 2.33 Å and 1 S at 2.39 Å. Those two atoms are 2.39 Å apart. Of the host's other atoms, these have drawn together: Al–Al from 3.11 to 2.56 Å and Al–Al from 3.11 to 2.55 Å. Its largest moments, in μB, are 0.33 on Al.", "energy_eV": {"HSE06": -881.098}, "of_which_Kumagai_Oba_correction_eV": 1.321}], "search": {"charges_tried": [-4, -3, -2, -1, 0, 1, 2, 3, 4, 5, 6], "r2SCAN_relaxations_in_the_small_cell": 683, "r2SCAN_relaxations_in_the_main_cell": 84, "HSE06_relaxations": 39}, "host_crystal": {"lattice": "relaxed in r²SCAN", "primitive_cell_Å": ["3.1066 0.0000 0.0000", "-1.5533 2.6904 0.0000", "0.0000 0.0000 4.9785"], "atoms_Å": ["Al 0.0000 1.7936 0.0010", "Al 1.5533 0.8968 2.4902", "N 0.0000 1.7936 1.9008", "N 1.5533 0.8968 4.3900"], "static_permittivity_in_r2SCAN_xx_yy_zz": [7.7, 7.7, 9.1], "supercells": {"small": {"atoms": 72, "nearest_image_Å": 9.6}, "main": {"atoms": 160, "nearest_image_Å": 12.4, "matrix": [[-4, 0, 0], [1, -2, 2], [2, 5, 0]], "k_point": [0.188, 0.145, 0.25]}, "large": {"atoms": 320, "nearest_image_Å": 15.9}}}, "notes_on_the_results": {"notes_with_values_in_HSE06_unless_they_name_another_method": ["S_N–N_i(+4) is simply an interstitial S, since the N has taken the site back, so its binding is the gain from that exchange.", "S_N–N_i(+4) has a charge correction of 3.4 eV, so its energy is less sure.", "S_N–N_i(+4) fits a point charge poorly, so its correction may be off by 0.2 eV, by a rough estimate.", "S_N–N_i(+2) has more of the host's atoms off their sites than at 0, so its further carriers may be held by the rearranged host as much as by the defect.", "S_N–N_i(-2) has more of the host's atoms off their sites than at 0, so its further carriers may be held by the rearranged host as much as by the defect."]}, "run_times": ["search of many r²SCAN relaxations, four at a time, in the small cell, 16 runs (72 to 73 atoms): 371 to 1,481 s each on 16 vCPUs (AMD EPYC, Intel Xeon).", "r²SCAN relaxation, in the main cell, 85 runs: 26 to 225 s each on 8 vCPUs (AMD EPYC, Intel Xeon).", "HSE06 band edges, in the primitive cell (4 atoms): 8 s on 32 vCPUs (AMD EPYC).", "r²SCAN band edges, in the primitive cell, 2 runs (4 atoms): 6 to 10 s each on 32 vCPUs (AMD EPYC).", "HSE06 relaxation, in the main cell, 40 runs: 5 to 20 s each on one H100.", "r²SCAN relaxation, in the large cell: 29 s on 32 vCPUs (AMD EPYC).", "r²SCAN relaxation, in the large cell, 5 runs: 5 to 8 s each on one H100.", "PBE0 relaxation, in the main cell, 6 runs: 4 to 9 s each on one H100.", "PBE0 band edges, in the primitive cell (4 atoms): 9 s on 32 vCPUs (AMD EPYC)."]}